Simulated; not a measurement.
{"series": "The residual resistivity of Al (fcc) with Ti on sites of Al", "what_changes": "their number", "about": "These values are gathered from the members' own records, and the series may have further members that aren't given here. A pair of members is compared in the methods that have both. The methods disagree on it if two put it in opposite orders, each by more than any stated margin, and it's otherwise too close to tell if one is within that margin. Signs are counted likewise. A percentage is null where the mean size is within the margin. Agreement between methods doesn't show that they're right.", "quantities": [{"quantity": "the residual resistivity, in µΩ·cm", "methods_and_checks": ["The Kubo–Greenwood formula on plane-wave DFT in VASP, with our own extrapolation from an added scattering rate η to none, in three random supercells of about 200 sites, with their atoms at rest after relaxations by a learned potential and then PBEsol. The cells' scatter leaves a value unsure by several per cent or more, in all the methods alike, so close members' order is unsure. We didn't calculate whether a crystal would hold so much disorder. We compared about 680 of our results with about 3 defects for each 100 sites, in PBEsol, with the dilute limit by another method and program, which they needn't match exactly. In hosts with ample carriers, about 530 defects with no spin gave a median of 0.99 times that limit, with four fifths between 0.78 and 1.22 times, and all between 0.3 and 2.5. Another 70 weak scatterers, whose limit is under 5 µΩ·cm, gave 0.8 to 2.3 times, and 34 that were run with spin 0.2 to 1.9. In semimetals and other hosts with few carriers, 46 gave 0.1 to 3.3 times. That leaves out the cases that we call unresolved and ten whose guests lay in another place, and no larger amount was compared. The functionals share these errors, so their spread is no bound on them. This method narrowly passed its lab check on crystals. r²SCAN (or PBEsol, for three with moments) was off by a factor of 1.32 on average, where our limit for passing is 1.35, against the measured residual resistivities of 21 crystals with 2 to 26% of vacancies or solutes. It gave 0.6 to 1.3 times the measured value, but 3.5 times for one nitride whose perfect crystal is unstable. It put in the right order all ten pairs that differ only in amount, and whose measured values differ by over 20%. None had interstitials or exchanged atoms, and none was of NiAl, TiN, Ru, Mo, Rh or Ir."], "members": [{"member": "2.9 for each 100 of all its sites", "r²SCAN": 14.3, "PBEsol": 14.1, "LDA": 14.1}, {"member": "5.8 for each 100 of all its sites", "r²SCAN": 33.7, "PBEsol": 32.6, "LDA": 32.5}, {"member": "12.0 for each 100 of all its sites", "r²SCAN": 67.8, "PBEsol": 67.4, "LDA": 67.6}], "agreement": {"margin": 2.0, "all methods": {"on_each_member's_sign": {"agree": 3, "disagree": 0}, "on_each_pair's_order": {"agree": 3, "disagree": 0}}, "PBEsol against r²SCAN": {"on_each_member's_sign": {"agree": 3, "disagree": 0}, "on_each_pair's_order": {"agree": 3, "disagree": 0}, "mean_difference": -0.567, "mean_absolute_difference_as_percent_of_the_mean_size": 1.5, "mean_absolute_difference_in_changes_between_members_as_percent_of_their_mean_size": 1.7}, "LDA against r²SCAN": {"on_each_member's_sign": {"agree": 3, "disagree": 0}, "on_each_pair's_order": {"agree": 3, "disagree": 0}, "mean_difference": -0.533, "mean_absolute_difference_as_percent_of_the_mean_size": 1.4, "mean_absolute_difference_in_changes_between_members_as_percent_of_their_mean_size": 1.9}}}]}